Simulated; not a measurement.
{"film": "amorphous In–Ga–Zn oxide (In:Ga:Zn = 4:2:3)", "defect": "one H in an oxygen vacancy", "method": "Plane-wave PAW DFT in VASP 6.6.1, with the potentials In_d, Ga_d_GW, Zn, O and H, at 450 eV, in a periodic amorphous cell of about 72 metal atoms, made self-consistent at the one k-point (¼, ¼, ¼). Each run begins with a rough one in PBEsol, which in a charged cell gives a BRMIX warning, as it starts from neutral atoms. Every run is a single point at a structure that r²SCAN relaxed in our DFT code, in a cell that a learned potential had quenched. A defect's structure is a minimum from a search about one site. It needn't be the lowest there, nor its charge the stable one. The cell has one defect for about 100 O, and a uniform background cancels any charge. Its O are matched to the perfect film's by the least movement, which also names any vacant site, and a distance from the defect is from the nearest of that site and its H. r²SCAN and LAK are meta-GGAs, and HSE06 is a screened hybrid. A shift is a core electron's binding energy, as XPS sees it, less its element's mean in the perfect cell. An initial-state shift has no hole, and is that of the depth of r²SCAN's 1s level, for the metals too. A shift with the hole comes from the cost in total energy of taking an electron from one atom's O 1s, In 3d, Ga 2p or Zn 2p shell and out of the cell, while the valence electrons relax, without spin, and the atoms and the other core electrons are held. That cost less the 1s level's depth is set against its mean over eight O, or two atoms of that metal, drawn at random from the perfect cell, and the difference is added to the initial-state shift. A defect's cell is aligned with the perfect one on the levels of the half of the atoms that lie furthest from the defect. The atoms described are any hydroxyl's O, the nearest metal to any H on metal and, where electrons are trapped, the nearby metal or pair of metals whose spheres gain most s electrons in r²SCAN. Beside an H, those must also match the metals that hold the electrons in our DFT code. If that leaves no O or no metal, the most changed one is added, which is that within 4 Å whose 1s level the defect moves most, up or down. In, Ga and Zn count as bonded to O within 2.65, 2.35 and 2.5 Å, and to H within 2.45, 2.2 and 2.25, and H to O within 1.3.", "film's_making": "The film is modelled by 6 cubic, periodic and stoichiometric cells of 168 atoms, with no surface and no hydrogen of their own. A learned potential cooled each from a melt, at 10 K/ps from 1,900 to 700 K, at no pressure. 2 more of this film's cells were dropped for beginning to crystallise. r²SCAN relaxed the cells to zero pressure, though a cube keeps a shear stress of about 1 GPa, and aged them: it put a vacancy (neutral, and +2) or a proton at each O, or a hydride beside each metal atom, relaxed, undid that and relaxed again, and kept any form that was over 0.04 eV lower with no O–O or metal–metal bond. A wider search can still find lower ones. A sputtered or ALD film isn't made so, and its structure may differ.", "known_errors": "An initial-state shift can have the wrong sign beside a defect: in our first 450 or so defects, r²SCAN's hole added 0.4 to 1.0 eV at a hydroxyl, and took 0.3 to 1.0 eV from a metal with trapped electrons, 0.2 ± 0.1 from a hydride's metal and 0.1 ± 0.2 from an O beside a vacancy. Beside a charged defect that was alone, with no free carriers, the shifts would be roughly 0.2 eV higher for each positive charge and lower for each negative one, which can be 100% of them, and that isn't added. The few drawn atoms leave the zero of the shifts with a hole unsure by about 0.04 eV, or 8% of a shift of 0.5 eV. In five defects' cells, a cutoff of 600 eV or four k-points moved r²SCAN's shifts by at most 0.01 eV, or 2% of their mean size. Between gases, such shifts were within about 5% of those of PySCF with all electrons, though each metal had only two or three gases. No larger cell was tried, and no second code has repeated a film.", "lab_check": "Against hydroxyls' measured O 1s shifts in eight crystalline hydroxides and oxyhydroxides, r²SCAN's were 14% (0.16 eV) off on average, mostly too small, which passes our bar of 25%. LAK's and HSE06's were 12% off. In amorphous InGaZnO₄, ZnGa₂O₄ and ZnAl₂O₄, seven separations of O 1s from a metal's line, less the same in that metal's own oxide, were 92% (0.23 eV) off in r²SCAN, which misses that bar, though the sources themselves scatter by 0.1 to 0.3 eV. The shifts of metal–metal bonds in GaSe and InSe had the right sign and were 33% too small, but are too few for a test. No shift at a vacancy or a hydride was checked.", "series": "XPS shifts: single H atoms in oxygen vacancies in amorphous In–Ga–Zn oxide (In:Ga:Zn = 4:2:3)", "cell": {"name": "cell 6, site 152", "atoms_with_no_defect": "In32 Ga16 Zn24 O96", "side_Å": 13.03, "film's_density_g/cm³": 6.04}, "charge": "+1", "hydrogen_is": "H on metal", "metals_about_the_vacant_site_in_the_perfect_film": "InGaZn2", "atoms_within_4_Å_of_the_defect_or_described_below,_by_their_numbers_in_this_cell,_xyz_in_Å": "the vacant site: 0.09 0.01 0.27; H 167: 0.00 0.00 0.00; Ga 45: 0.27 -1.24 -0.94; Zn 59: -1.40 1.31 -0.42; In 26: 1.54 1.69 1.35; O 140: -0.43 2.45 0.72; O 77: 0.45 0.66 2.80; O 153: -0.51 -2.77 -0.05; Zn 56: 0.22 -2.39 1.77; O 122: -0.85 -1.29 -2.40; O 146: 2.00 -1.61 -1.30; O 110: 2.39 1.64 -0.49; O 141: -2.79 0.18 -0.93; O 88: 1.97 -1.58 1.89; O 98: -1.31 1.87 -2.48; Zn 70: 3.11 -1.74 0.33; In 1: -1.06 1.82 3.45; O 139: -3.34 -0.64 1.94; In 28: -2.45 0.08 -3.03; In 8: -2.13 -2.89 -1.61; O 158: 3.24 0.89 2.47; O 126: -1.09 -2.48 3.11", "atoms": [{"line": "O 1s of atom 153", "is": "the most changed O within 4 Å", "neighbours_(and_how_many_O_each_metal_has)": "Ga at 1.93 Å (3 O), Ga at 1.96 Å (4 O), Zn at 1.99 Å (4 O), In at 2.26 Å (5 O)", "from_the_defect_Å": 2.81, "in_the_perfect_film": "Ga at 1.89 Å (4 O), Ga at 1.91 Å (5 O), In at 2.21 Å (5 O), Zn at 2.37 Å (5 O)", "moved_from_there_Å": 0.07, "initial-state_shift_in_r²SCAN_eV": 0.68, "of_which_the_change_from_the_perfect_film_eV": 0.67, "shift_with_the_hole_eV": {"r²SCAN": 0.74, "LAK": 0.75, "HSE06": 0.75}}, {"line": "Ga 2p of atom 45", "is": "the nearest metal to an H on metal", "neighbours": "O at 1.80, 1.84 and 1.93 Å; H at 1.58 Å; nearest metal Zn at 2.95 Å", "from_the_defect_Å": 1.58, "in_the_perfect_film": "O at 1.79, 1.82, 1.84 and 1.89 Å; nearest metal Zn at 2.81 Å", "moved_from_there_Å": 0.1, "initial-state_shift_in_r²SCAN_eV": 0.55, "of_which_the_change_from_the_perfect_film_eV": 0.59, "shift_with_the_hole_eV": {"r²SCAN": 0.39, "LAK": 0.38, "HSE06": 0.38}}], "other_atoms_within_4_Å": {"columns": "the atom (and its neighbours), its distance from the defect in Å, its initial-state shift in r²SCAN, and the change in that from the perfect film, in eV", "rows": ["Zn 59 (3 O and 1 H, was 4 O) 1.96 1.12 0.59", "In 26 (5 O, was 6 O) 2.47 0.01 0.09", "O 140 (In2Zn, was In3Zn) 2.54 0.51 0.00", "O 77 (In3, was In3Zn) 2.64 0.01 -0.01", "Zn 56 (4 O, was 5 O) 2.83 0.10 0.23", "O 122 (In2GaZn) 2.85 0.29 0.10", "O 146 (InGaZn) 2.88 0.33 0.07", "O 110 (In2Zn) 2.92 -0.11 0.22", "O 141 (In2Zn) 2.95 -0.24 0.11", "O 88 (InZn3) 2.96 -0.13 0.28", "O 98 (In3Zn) 3.37 0.51 0.18", "Zn 70 (4 O) 3.49 -0.26 -0.01", "In 1 (4 O, was 5 O) 3.84 0.16 0.05", "O 139 (In2Ga) 3.87 -0.42 -0.23", "In 28 (5 O) 3.90 0.28 0.10", "In 8 (5 O) 3.93 0.15 0.27", "O 158 (In4) 3.95 -0.48 -0.01", "O 126 (In2Zn) 3.95 -0.29 -0.01"]}, "initial-state_shifts_in_r²SCAN_of_the_cell's_95_O": {"mean_change_from_the_perfect_film_of_the_12_within_4_Å_eV": 0.11, "greatest_eV": {"here": 0.68, "at_the_same_sites_in_the_perfect_film": 0.78}, "number_over_+0.8_eV": {"here": 0, "at_the_same_sites_in_the_perfect_film": 0}}, "rough_addition_to_the_shifts_beside_the_defect_if_it_were_alone,_with_no_background_or_free_carriers,_as_a_point_charge_in_the_film's_calculated_static_permittivity_eV": 0.2, "mean_seconds_for_one_hole_on_16_vCPUs,_with_the_last_two_starting_from_r²SCAN's_orbitals": {"the start in PBEsol": 289, "r²SCAN": 481, "LAK": 632, "HSE06": 2992}, "run_times": ["r²SCAN ground state, with core levels and field gradients, in VASP, 2 runs (168 atoms): 496 to 792 s each on 16 vCPUs (AMD EPYC, Intel Xeon).", "single points with a core hole in r²SCAN, then LAK, then HSE06, in VASP, 2 runs (168 atoms): 3,901 to 4,890 s each on 16 vCPUs (AMD EPYC).", "LAK ground state, with core levels and field gradients, in VASP (168 atoms): 871 s on 16 vCPUs (AMD EPYC).", "HSE06 ground state, with core levels and field gradients, in VASP (168 atoms): 2,590 s on 16 vCPUs (Intel Xeon)."]}